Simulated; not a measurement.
{"formula": "CrPd3", "space_group": "Pm-3m", "property": "relaxed structure and formation energy", "method": {"name": "r²SCAN", "program": "dft", "known_error": "On magnetic metals in our tests, it missed measured formation enthalpies by 0.08 eV per atom and volumes by 2% on average. Its competing phases and elements may have used one too. Put on one zero, their energies agreed within 0.13 meV per atom in nine of ten, but about one magnetic run in fifty ended in another state."}, "notes": ["A learned potential took the relaxation's first steps, and DFT finished it. No distortion of lower symmetry was looked for, except any that an order of spins or orbitals brings, so the crystal may be unstable against one.", "The hull is built from a list of measured and predicted phases of these elements, in the same method. Most of those were relaxed by a learned potential and then loosely by DFT, which in a few left the potential's cell as it was.", "In our tests the cohesive energies of 22 transition metals missed by 0.4 eV per atom on average, and a compound carries its elements' errors in proportion.", "The states at the Fermi level are averaged over about 0.1 eV.", "The relaxed crystal is itself among the listed phases, one from the Materials Project.", "r²SCAN puts the magnetic metals Cr, Fe and Co too low in energy beside many of their compounds, so one that has been made can seem unstable, most of all where that element is among its competing phases. In our tests, the formation energies of CoSb, Co₂P, Zr₂Co, HfCo₂, FeGe, FeSi and Cr₃Si lay about 0.1 to 0.2 eV per atom above measured ones, but those of Pt's alloys with Cr or Fe (CrPt₃, FePt, FePt₃ and Fe₃Pt) lay about as far below.", "r²SCAN can give a metal moments that are too large, or that the real one lacks, and can choose the wrong order."], "values": {"formation_energy_eV_per_atom": -0.161, "energy_above_hull_meV_per_atom": 0, "cohesive_energy_eV_per_atom": 4.11, "band_gap_eV": 0.0, "states_at_fermi_level_per_eV_per_atom": 1.35, "unenhanced_sommerfeld_coefficient_mJ_per_K2_per_mol_of_atoms": 3.19, "density_g_per_cm3": 10.46, "volume_Å3_per_atom": 14.74, "magnetic_order": "antiferromagnetic", "kind_of_order_is_decided_in_this_method": true, "net_moment_μB_per_formula_unit": 0.0, "dimensions_of_bonding": 3, "is_polar": false, "nearest_neighbours_Å": {"Cr–Pd": 2.75}, "neighbours": {"Cr": "12 Pd at 2.75 Å [cuboctahedron]", "Pd": "4 Cr at 2.75 Å and 8 Pd at 2.75 Å [cuboctahedron]"}, "shortest_distances_of_other_pairs_Å": {"Cr–Cr": 3.89}, "lowest_mixture_of_other_formulas": [{"formula": "Cr3Pd7", "space_group": "C2/m", "share_of_atoms": 0.735, "formation_energy_eV_per_atom": -0.159, "structure_is_from": "Alexandria"}, {"formula": "CrPd8", "space_group": "I4/mmm", "share_of_atoms": 0.265, "formation_energy_eV_per_atom": -0.078, "structure_is_from": "OQMD"}], "energy_above_that_mixture_meV_per_atom": -23}, "structure": {"cell": {"a": 3.892}, "sites": [["Cr", "1a", 0, 0, 0], ["Pd", "3c", 0, 0.5, 0.5]], "relaxed_in": "r²SCAN", "before_relaxation": {"source": "a calculated one from the Materials Project", "space_group": "Pm-3m", "cell": {"a": 3.891}, "sites": [["Cr", "1a", 0, 0, 0], ["Pd", "3c", 0, 0.5, 0.5]]}}, "notes_on_the_results": {"notes": ["The formation energy is relative to antiferromagnetic bcc Cr and fcc Pd (ferromagnetic in r²SCAN, unlike the real metal; the moments lower it by about 10 meV per atom).", "Another structure of this formula, one built by analogy with a form of MnPd₃, in space group I4/mmm, lies 7 meV per atom above the crystal."]}, "run_times": {"relaxation_and_ground_state": ["r²SCAN single point, 7 runs (spin-polarised): from 5 s (4 atoms, 256 k-points) to 17 s (8 atoms, 432 k-points, light settings) on 4 vCPUs (AMD EPYC), summing to 71 s.", "r²SCAN relaxation (4 atoms, 686 k-points, spin-polarised, 5 steps): 12 s on 4 vCPUs (AMD EPYC).", "r²SCAN relaxation (4 atoms, 3,456 k-points, spin-polarised, 5 steps): 9 s on 16 vCPUs (AMD EPYC).", "r²SCAN single point with band energies (8 atoms, 9×9×9 k-mesh, bands at 72 k-points, spin-polarised): 15 s on 4 vCPUs (AMD EPYC).", "Together these used 8.9 vCPU-minutes."]}}